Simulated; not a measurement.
{"formula": "Ga2O3", "space_group": "C2/m", "property": "a dopant's or impurity's charge states, levels and formation energy", "of": {"defect": "Ir on Ga's site", "site": ["Ga", "4i", 0.3413, 0, 0.1856]}, "series": ["Guests on Ga's site in Ga2O3 (C2/m)", "Ir on Ga's site in different crystals"], "results": {"r²SCAN": {"method": {"name": "r²SCAN supercell at one k-point, searched from several starting structures in PBEsol, corrected for its size, and set against HSE06's band edges, with the energies of the states that are stable or nearly so from a larger supercell of 160 atoms", "program": "VASP 6.6.1 for the supercells and the alignment of the band edges, and our DFT code for the host's permittivities, gap in HSE06 and competing phases, with our own scripts for the search, the relaxations and the size correction", "known_error": "As it's run here, against 33 measured levels of 4d and 5d metals on a site (21 in Si or Ge), this method was 0.18 eV off on average, or 14% of the gap (35% at worst), and mostly too high, where guessing mid-gap is 26% off. Any that it didn't find in the gap (5) count as at its edge. That passed our mark. The tests of the method as it's run here weren't blind: the calculation, and our rules for which values count, were refined after results on those cases had been seen, though nothing was fitted to them. Formation energies were checked only for 8 interstitial 3d metals in Si, and were 0.43 eV (16%) from measured ones on average, and mostly too low.", "formation_energies": "They are VASP's, all lowered by 0.17 eV, which is our DFT code's difference from it on single points at a charge of +1, each with its own elements. That is because VASP's PAW files here are lighter. At a charge of +3 the shifted energy still lies about 0.17 eV above our DFT code's."}, "values": {"host_band_gap_in_HSE06_eV": 4.2, "stable_charges": [3, 2, 1, 0], "transition_levels": [{"charges": "+3/+2", "above_valence_band_eV": 0.19, "below_conduction_band_eV": 4.0}, {"charges": "+2/+1", "above_valence_band_eV": 1.26, "below_conduction_band_eV": 2.93}, {"charges": "+1/0", "above_valence_band_eV": 2.43, "below_conduction_band_eV": 1.76}], "formation_energy_with_fermi_level_at_valence_band_top_eV": {"+4": -2.6, "+3": -3.12, "+2": -2.92, "+1": -1.66, "0": 0.78}, "formation_energy_with_fermi_level_in_mid_gap_eV": 0.44, "growth_for_these_energies": {"favours_the_defect": "most", "chemical_potentials_from_elements_at_0_K_eV": {"Ir": 0.0, "Ga": -3.08}, "in_equilibrium_with": ["elemental Ir", "solid IrO₂ from the Materials Project"]}, "unpaired_electrons": {"+3": 3, "+2": 2, "+1": 1, "0": 0}, "capture_of_a_carrier": {"charge_before": 0, "captures": "hole", "zero_phonon_line_eV": 2.43, "mean_phonon_energy_meV": 77, "huang_rhys_factor": 9.3, "classical_barrier_to_nonradiative_capture_eV": 1.01, "emission_peak_if_radiative_eV": 1.71, "emission_width_at_300_K_eV": 0.59}}, "bader_charges": {"method": "Bader's partition of r²SCAN's density in our DFT code, on VASP's structures and spins, in units of e. They are usually much smaller than formal charges.", "by_the_cell's_charge": {"+3": {"guest": 2.28, "atom_that_it_replaces": 2.03, "nearest_neighbours": [{"element": "O", "count": 6, "mean_charge": -1.1, "in_the_perfect_crystal": -1.33}]}, "+2": {"guest": 2.07, "atom_that_it_replaces": 2.03, "nearest_neighbours": [{"element": "O", "count": 6, "mean_charge": -1.14, "in_the_perfect_crystal": -1.33}]}, "+1": {"guest": 1.81, "atom_that_it_replaces": 2.03, "nearest_neighbours": [{"element": "O", "count": 6, "mean_charge": -1.19, "in_the_perfect_crystal": -1.33}]}, "0": {"guest": 1.45, "atom_that_it_replaces": 2.03, "nearest_neighbours": [{"element": "O", "count": 6, "mean_charge": -1.24, "in_the_perfect_crystal": -1.33}]}}}, "second_code": {"method": "Our DFT code repeated the stable states in r²SCAN as single points on VASP's structures and spins, with its own PAW files and its own energies of the elements. It then searched each for a lower electronic state, with the spin free and the atoms held. The structures, the band edges, any change in a larger supercell and any hydrogen-like estimate are taken from the first calculation, so those aren't checked.", "levels_above_valence_band": {"(+3/+2)": {"VASP_eV": 0.19, "dft_eV": 0.28, "difference_as_percent_of_the_gap": 2.1}, "(+2/+1)": {"VASP_eV": 1.26, "dft_eV": 1.34, "difference_as_percent_of_the_gap": 1.9}, "(+1/0)": {"VASP_eV": 2.43, "dft_eV": 2.5, "difference_as_percent_of_the_gap": 1.5}}, "formation_energy_from_the_elements_in_mid_gap": {"VASP_eV": 3.69, "dft_eV": 3.52, "difference_as_percent": -4.5}, "search_by_charge": {"+3": "It found no state more than 0.05 eV lower.", "+2": "It found no state more than 0.05 eV lower.", "+1": "It found no state more than 0.05 eV lower.", "0": "It found no state more than 0.05 eV lower."}}, "g0w0": {"method": "Our DFT code ran G₀W₀ from r²SCAN, without spin–orbit coupling, on the host's own cell, with a k-mesh of 5×3×5, and on the defect's closed shells, with the supercell's 80 sites and one k-point. A closed shell's quasiparticle gives the level with the atoms held, and our own code corrects that for the cell's size, taking its charge as a point. VASP's energy of the relaxation that follows is added where an electron leaves, and subtracted where one arrives. A level that takes several electrons at once is the mean of its steps. These levels weren't converged in the cell's size or checked against measurements, and a d or f level can depend strongly on the functional from which G₀W₀ starts.", "host's_gap_eV": 4.91, "levels": {"(+1/0)": {"r²SCAN's_level_as_percent_of_HSE06's_gap": 58, "G₀W₀'s_level_above_its_valence_band_eV": 2.66, "as_percent_of_its_gap": 54, "steps": [{"from_charge": 0, "to_charge": 1, "G₀W₀'s_level_with_the_atoms_held_eV": 1.94, "change_in_a_larger_supercell_eV": -0.01}]}}}}, "HSE06": {"method": {"name": "HSE06 supercell at one k-point, with the atoms relaxed from where r²SCAN left them after a search in PBEsol, and also from where the other hybrid did, and corrected for its size, with r²SCAN's changes of energy in a larger supercell of 160 atoms", "program": "Our DFT code, after the semilocal runs in VASP 6.6.1, with our own scripts for the search, the relaxations and the size correction", "known_error": "As it's run here, against 33 measured levels of 4d and 5d metals on a site (21 in Si or Ge), this method was 0.12 eV off on average, or 10% of the gap (32% at worst), and mostly too high, where guessing mid-gap is 26% off. Any that it didn't find in the gap (6) count as at its edge. That passed our mark. The tests of the method as it's run here weren't blind: the calculation, and our rules for which values count, were refined after results on those cases had been seen, though nothing was fitted to them."}, "values": {"host_band_gap_eV": 4.21, "stable_charges": [2, 1, 0], "transition_levels": [{"charges": "+2/+1", "above_valence_band_eV": 1.05, "below_conduction_band_eV": 3.15}, {"charges": "+1/0", "above_valence_band_eV": 2.3, "below_conduction_band_eV": 1.9}], "capture_of_a_carrier": {"charge_before": 0, "captures": "hole", "zero_phonon_line_eV": 2.3, "relaxation_energy_eV": 0.73, "mean_phonon_energy_meV": 79, "huang_rhys_factor": 9.3, "classical_barrier_to_nonradiative_capture_eV": 0.85, "emission_peak_if_radiative_eV": 1.57, "emission_width_at_300_K_eV": 0.59}}}, "DD-RSH-CAM": {"method": {"name": "DD-RSH-CAM supercell at one k-point, with the atoms relaxed from where r²SCAN left them after a search in PBEsol, and corrected for its size, with r²SCAN's changes of energy in a larger supercell of 160 atoms", "program": "Our DFT code, after the semilocal runs in VASP 6.6.1, with our own scripts for the search, the relaxations and the size correction", "known_error": "As it's run here, against 31 measured levels of 4d and 5d metals on a site (21 in Si or Ge), this method was 0.17 eV off on average, or 13% of the gap (32% at worst), and mostly too high, where guessing mid-gap is 25% off. Any that it didn't find in the gap (6) count as at its edge. That passed our mark. It gave no value for 2 more. The tests of the method as it's run here weren't blind: the calculation, and our rules for which values count, were refined after results on those cases had been seen, though nothing was fitted to them."}, "values": {"host_band_gap_eV": 5.72, "stable_charges": [2, 1, 0], "further_charges_may_be_stable": true, "transition_levels": [{"charges": "+2/+1", "above_valence_band_eV": 1.82, "below_conduction_band_eV": 3.91}, {"charges": "+1/0", "above_valence_band_eV": 3.15, "below_conduction_band_eV": 2.57}], "capture_of_a_carrier": {"charge_before": 0, "captures": "hole", "zero_phonon_line_eV": 3.15, "relaxation_energy_eV": 0.79, "mean_phonon_energy_meV": 81, "huang_rhys_factor": 9.7, "classical_barrier_to_nonradiative_capture_eV": 1.77, "emission_peak_if_radiative_eV": 2.36, "emission_width_at_300_K_eV": 0.62}}}}, "formation_energy_from_the_elements_in_mid_gap": {"about": "The guest comes from its element at 0 K, and any atom that it replaces returns to its own, so no compound limits their chemical potentials. The Fermi level is in the middle of HSE06's gap, and each method has its own lowest charge there. The elements have r²SCAN's structures and magnetic orders in each method, but for weak moments and moves worth under 0.05 eV, and any change that r²SCAN found in a larger supercell is added in each. Unless it's noted otherwise, the r²SCAN and rev-vdW-DF2 values are VASP's, shifted by our DFT code's difference from it on single points in r²SCAN. The HSE06 value comes from the same code and supercells as its levels, with no dispersion forces. The rev-vdW-DF2 value comes from single points in VASP on r²SCAN's structures and spins, at each charge within 0.5 eV of the lowest in r²SCAN. HSE06's and rev-vdW-DF2's formation energies haven't been checked against measurements. HSE06's value rests on elemental Ir, and a hybrid is poorly suited to a metal with partly filled d bands.", "r²SCAN": {"program": "VASP, shifted towards our DFT code", "charge": 1, "energy_eV": 3.52}, "HSE06": {"program": "our DFT code", "charge": 1, "energy_eV": 3.29, "by_charge_with_fermi_level_at_valence_band_top_eV": {"+2": 0.13, "+1": 1.18, "0": 3.49}}, "rev-vdW-DF2": {"program": "VASP, shifted towards our DFT code", "charge": 1, "energy_eV": 3.46}, "agreement": {"on_the_sign": "they agree", "spread_eV": 0.23, "spread_as_percent_of_the_mean_size": 7}}, "explaining_quantities": {"about": "These are for the first supercell, and the charges that came out stable, except those whose energy is only an estimate. Each functional relaxes from the last one's structure, and stops once it's predicted to gain under 8 meV more (16 in r²SCAN, after its first step), so distances may be a few hundredths of an Å off its own minimum, or still the last one's. One k-point can split bonds that should be equal, by as much as 6% for a soft centre in a narrow gap, and so a splitting of that size doesn't show a real distortion. A guest's move off its site may be false too. Orbitals are Kohn–Sham ones at the supercell's one k-point, which misses the band edges, and count from that functional's own valence-band top with no correction for the cell's charge, so they aren't transition levels. The nearest atoms needn't all be bonded.", "host_band_edges_on_r²SCAN's_structure_with_the_mean_potentials_aligned": {"r²SCAN": {"valence_band_top_eV": 0.0, "conduction_band_bottom_eV": 3.0}, "HSE06": {"valence_band_top_eV": -0.86, "conduction_band_bottom_eV": 3.34}}, "host_static_permittivity_in_r²SCAN_principal_values": [10.1, 10.5, 12.4], "r²SCAN": {"moments_and_shares": "within VASP's atomic spheres", "nearest_atoms_of_the_replaced_atom_Å": {"O": [1.94, 1.95, 1.95, 2.01, 2.07, 2.07]}, "by_charge": {"+3": {"nearest_atoms_Å": {"O": [1.91, 1.91, 1.94, 1.96, 1.99, 1.99]}, "guest_off_its_site_Å": 0.03, "largest_move_of_a_host_atom_Å": 0.12, "the_cell's_moment_μB": 3, "moment_on_the_guest_μB": 1.47, "highest_filled_orbital": {"eV": -0.15, "percent_on_the_guest": 1}, "lowest_empty_orbital": {"eV": 0.1, "percent_on_the_guest": 52}}, "+2": {"nearest_atoms_Å": {"O": [1.94, 1.97, 1.97, 1.97, 2.03, 2.03]}, "guest_off_its_site_Å": 0.06, "largest_move_of_a_host_atom_Å": 0.09, "the_cell's_moment_μB": 2, "moment_on_the_guest_μB": 1.13, "highest_filled_orbital": {"eV": 0.0, "percent_on_the_guest": 54}, "lowest_empty_orbital": {"eV": 0.8, "percent_on_the_guest": 59}}, "+1": {"nearest_atoms_Å": {"O": [1.97, 2.02, 2.02, 2.02, 2.05, 2.05]}, "guest_off_its_site_Å": 0.08, "largest_move_of_a_host_atom_Å": 0.06, "the_cell's_moment_μB": 1, "moment_on_the_guest_μB": 0.68, "highest_filled_orbital": {"eV": 0.93, "percent_on_the_guest": 63}, "lowest_empty_orbital": {"eV": 1.54, "percent_on_the_guest": 69}}, "0": {"nearest_atoms_Å": {"O": [2.05, 2.05, 2.05, 2.05, 2.09, 2.09]}, "guest_off_its_site_Å": 0.07, "largest_move_of_a_host_atom_Å": 0.12, "the_cell's_moment_μB": 0, "highest_filled_orbital": {"eV": 1.95, "percent_on_the_guest": 75}, "lowest_empty_orbital": {"eV": 3.9, "percent_on_the_guest": 1}}}}, "HSE06": {"moments_and_shares": "Hirshfeld's and Voronoi's, in our DFT code", "nearest_atoms_of_the_replaced_atom_Å": {"O": [1.94, 1.94, 1.94, 2.01, 2.08, 2.08]}, "by_charge": {"+2": {"nearest_atoms_Å": {"O": [1.91, 1.93, 1.93, 1.94, 2.02, 2.02]}, "guest_off_its_site_Å": 0.05, "largest_move_of_a_host_atom_Å": 0.1, "the_cell's_moment_μB": 2, "moment_on_the_guest_μB": 1.2, "highest_filled_orbital": {"eV": 0.0, "percent_on_the_guest": 40}, "lowest_empty_orbital": {"eV": 2.09, "percent_on_the_guest": 53}}, "+1": {"nearest_atoms_Å": {"O": [1.96, 1.99, 1.99, 2.0, 2.05, 2.05]}, "guest_off_its_site_Å": 0.06, "largest_move_of_a_host_atom_Å": 0.06, "the_cell's_moment_μB": 1, "moment_on_the_guest_μB": 0.71, "highest_filled_orbital": {"eV": 0.96, "percent_on_the_guest": 51}, "lowest_empty_orbital": {"eV": 2.96, "percent_on_the_guest": 63}}, "0": {"nearest_atoms_Å": {"O": [2.03, 2.03, 2.03, 2.03, 2.07, 2.07]}, "guest_off_its_site_Å": 0.08, "largest_move_of_a_host_atom_Å": 0.09, "the_cell's_moment_μB": 0, "highest_filled_orbital": {"eV": 2.03, "percent_on_the_guest": 63}, "lowest_empty_orbital": {"eV": 5.12, "percent_on_the_guest": 1}}}}, "DD-RSH-CAM": {"moments_and_shares": "Hirshfeld's and Voronoi's, in our DFT code", "nearest_atoms_of_the_replaced_atom_Å": {"O": [1.94, 1.94, 1.94, 2.01, 2.08, 2.08]}, "by_charge": {"+3": {"is_settled": false, "nearest_atoms_Å": {"O": [1.9, 1.91, 1.93, 1.93, 2.01, 2.01]}, "guest_off_its_site_Å": 0.05, "largest_move_of_a_host_atom_Å": 0.23, "the_cell's_moment_μB": 1, "moment_on_the_guest_μB": 1.32, "highest_filled_orbital": {"eV": 0.13, "percent_on_the_guest": 37}, "lowest_empty_orbital": {"eV": 3.93, "percent_on_the_guest": 57}}, "+2": {"nearest_atoms_Å": {"O": [1.9, 1.92, 1.92, 1.92, 2.01, 2.01]}, "guest_off_its_site_Å": 0.04, "largest_move_of_a_host_atom_Å": 0.11, "the_cell's_moment_μB": 2, "moment_on_the_guest_μB": 1.31, "highest_filled_orbital": {"eV": -0.03, "percent_on_the_guest": 35}, "lowest_empty_orbital": {"eV": 3.73, "percent_on_the_guest": 56}}, "+1": {"nearest_atoms_Å": {"O": [1.94, 1.98, 1.99, 1.99, 2.03, 2.03]}, "guest_off_its_site_Å": 0.07, "largest_move_of_a_host_atom_Å": 0.06, "the_cell's_moment_μB": 1, "moment_on_the_guest_μB": 0.77, "highest_filled_orbital": {"eV": 0.93, "percent_on_the_guest": 48}, "lowest_empty_orbital": {"eV": 4.78, "percent_on_the_guest": 66}}, "0": {"nearest_atoms_Å": {"O": [2.03, 2.03, 2.03, 2.03, 2.07, 2.07]}, "guest_off_its_site_Å": 0.07, "largest_move_of_a_host_atom_Å": 0.08, "the_cell's_moment_μB": 0, "highest_filled_orbital": {"eV": 1.97, "percent_on_the_guest": 63}, "lowest_empty_orbital": {"eV": 6.68, "percent_on_the_guest": 1}}}}}, "structure": {"host": {"relaxed_in": "r²SCAN", "relaxed_by": "our DFT code", "cell": {"a": 12.256, "b": 3.04, "c": 5.809, "beta": 103.81}, "sites": [["Ga", "4i", 0.0905, 0, 0.2948], ["Ga", "4i", 0.3413, 0, 0.1856], ["O", "4i", 0.1642, 0, 0.6091], ["O", "4i", 0.1733, 0, 0.0635], ["O", "4i", 0.4963, 0, 0.7562]], "starting_structure": "a measured one from the Crystallography Open Database"}, "defect_in_r²SCAN": {"supercell_vectors_Å": [[7.517, 1.52, -5.638], [-6.128, 7.599, -0.002], [4.74, 7.599, 5.643]], "the_16_nearest_atoms_from_the_guest_by_charge_Å": {"+3": [["O", -0.3, -1.46, 1.19], ["O", -0.3, 1.46, 1.2], ["O", 1.91, 0.0, 0.38], ["O", -1.87, 0.0, -0.58], ["O", 0.18, 1.45, -1.34], ["O", 0.18, -1.45, -1.35], ["Ga", 0.01, -3.15, 0.0], ["Ga", 0.0, 3.16, 0.01], ["Ga", -1.79, 1.57, -2.12], ["Ga", -1.79, -1.56, -2.13], ["Ga", -3.31, 0.0, 0.7], ["Ga", 2.96, 1.57, 0.66], ["O", 1.12, 0.01, 3.22], ["O", 2.5, 0.0, -2.34], ["Ga", 2.97, -1.57, 0.67], ["Ga", 0.14, -1.52, 3.07]], "+2": [["O", 1.9, 0.0, 0.38], ["O", -0.31, -1.52, 1.21], ["O", -0.32, 1.52, 1.21], ["O", -1.89, 0.0, -0.57], ["O", 0.15, 1.54, -1.32], ["O", 0.16, -1.54, -1.32], ["Ga", -0.01, -3.12, 0.03], ["Ga", -0.02, 3.13, 0.04], ["Ga", -1.78, -1.56, -2.09], ["Ga", -1.78, 1.57, -2.09], ["O", 2.46, 0.0, -2.32], ["Ga", -3.32, 0.0, 0.71], ["Ga", 2.94, 1.58, 0.68], ["Ga", 2.94, -1.57, 0.68], ["O", 1.1, 0.0, 3.22], ["Ga", 0.1, 1.53, 3.05]], "+1": [["O", 1.92, 0.0, 0.43], ["O", -0.38, -1.55, 1.24], ["O", -0.38, 1.55, 1.24], ["O", -1.93, 0.0, -0.62], ["O", 0.14, 1.56, -1.32], ["O", 0.14, -1.57, -1.32], ["Ga", -0.03, -3.1, 0.07], ["Ga", -0.03, 3.1, 0.07], ["Ga", -1.78, -1.55, -2.05], ["Ga", -1.78, 1.55, -2.05], ["Ga", -3.29, 0.0, 0.71], ["O", 2.46, 0.0, -2.31], ["Ga", 2.92, -1.56, 0.71], ["Ga", 2.92, 1.56, 0.7], ["Ga", 0.1, 1.52, 3.04], ["Ga", 1.49, 1.52, -2.65]], "0": [["O", -1.94, 0.01, -0.66], ["O", 1.99, 0.01, 0.48], ["O", -0.37, -1.59, 1.24], ["O", -0.37, 1.6, 1.23], ["O", 0.17, -1.58, -1.35], ["O", 0.17, 1.59, -1.35], ["Ga", 0.01, -3.07, 0.07], ["Ga", 0.02, 3.08, 0.06], ["Ga", -1.73, -1.53, -2.04], ["Ga", -1.73, 1.54, -2.05], ["Ga", -3.22, 0.0, 0.7], ["Ga", 0.13, 1.52, 2.99], ["Ga", 0.14, -1.52, 3.0], ["Ga", 2.95, -1.53, 0.71], ["Ga", 2.95, 1.55, 0.7], ["Ga", 1.52, -1.52, -2.65]]}}}, "notes": {"on all the methods": ["Charges from +4 to −2 were calculated, in a supercell of 80 atoms whose images lie 9.5 Å apart. There, at one mean-value k-point, away from Γ, VASP relaxed 124 defect structures with PBEsol, and then, with r²SCAN, the best at each charge that the defect held. A relaxation stops, often at its first step in the second functional, once it is predicted to gain under 4 meV more in the first or 8 meV in the second (16 after its first step), and that gain is counted. One that runs out of steps may have up to 50 meV left. The size correction (after Kumagai and Oba) uses a static permittivity of 10.1 to 12.5 by axis. Of the structures in PBEsol, 16 began from random distortions on the reported site, at charges of +4, +2, +1 and 0. Where PBEsol left other forms near the best there, the lowest few were relaxed in r²SCAN too. That stage found no clearly lower state that is counted. Afterwards the best structure on the reported site was relaxed again in r²SCAN with another net moment: 2 μB at +4, 4 μB at +4 and 3 μB at +3. Such starting structures were picked by the spins that a hybrid or a second code had found in a first pass, by close d orbitals, or by the next charge's new spin. That gave a lower state, in the first supercell by 0.88 eV at +3 (from 1 to 3 μB). With 2 μB at +4 and 4 μB at +4 it came to no usable end. Each of two sites of Ga had its own search through the charges. The numbers here are for the site Ga2, on which the defect costs least in r²SCAN, to within 0.1 eV, in mid-gap.", "The levels on the other site are only for information, and are from r²SCAN's energies in the first supercell, counted from HSE06's valence-band top.", "An electron that might trap itself beside it wasn't sought.", "Only the nearest neighbours are listed, so longer bonds may be left out.", "An element's sites are numbered in the order in which the structure lists them.", "Every value leaves out spin–orbit coupling, which in r²SCAN hardly changes the host's gap. It is strong in the 5d shell of Ir, so any level or spin that involves that shell is less sure.", "The host was relaxed with its symmetry kept. On a coarser k-mesh that both codes took, VASP's gap with the supercell's PAW files differs from our DFT code's in HSE06 by −0.022 eV (−0.5%), and in DD-RSH-CAM by −0.020 eV (−0.4%).", "DD-RSH-CAM's share of exact exchange comes from the electronic permittivity in r²SCAN, and wasn't made self-consistent. Fitted to the screening in the random-phase approximation on r²SCAN's bands, its inverse range is 1.48 Å⁻¹.", "The search can still miss a lower structure. In 91 settled defects of a random sample, twelve further random starting structures at each charge that they held lowered the least energy at some Fermi level by over 0.1 eV in 11, in r²SCAN's first supercell. The median of those falls was 0.4 eV (17% of the gap), and the largest 1.9 eV. Counting unstable charges too, 27 of 424 states fell by over 0.1 eV. This record's values include no such further random structures.", "To scale any error here, 0.1 eV is 2.4% of this crystal's gap in HSE06. The tests and other runs of ours that the methods' notes cite mostly used earlier builds of the programs."], "on r²SCAN": ["Aligned by the mean electrostatic potential, HSE06's valence-band top lies 0.86 eV below r²SCAN's, and its conduction-band bottom 0.34 eV above r²SCAN's, whose gap is 3.00 eV with the supercell's settings. Unless it is said below, a deep level stays put while those edges move, so its depth changes by that edge's shift.", "With r²SCAN, VASP also relaxed the states that are stable or nearly so in a larger supercell, of 160 atoms whose images lie 12.2 Å apart, and corrected them likewise. That changed their energies by −0.11 eV at +3, −0.03 eV at +2, −0.02 eV at +1 and −0.03 eV at 0. The results include those changes, while the structures and the relaxation that follows a capture are the first cell's. Any other charge takes the change of the nearest one that was repeated. Counting from the valence-band top, the first cell alone gave (+3/+2) at 0.11 eV; (+2/+1) at 1.26 eV; (+1/0) at 2.44 eV.", "At a charge of 0, it has 6 O at 2.05 to 2.09 Å, where Ga had 6 O at 1.94 to 2.08 Å. At a charge of +1, with one unpaired electron and 71% of the atoms' spin on one Ir, it has 6 O at 1.97 to 2.05 Å, where Ga had 6 O at 1.94 to 2.08 Å. At a charge of +2, with two unpaired electrons and 60% of the atoms' spin on one Ir, it has 6 O at 1.94 to 2.03 Å, where Ga had 6 O at 1.94 to 2.08 Å. At a charge of +3, with three unpaired electrons and 52% of the atoms' spin on one Ir, it has 6 O at 1.91 to 1.99 Å, where Ga had 6 O at 1.94 to 2.08 Å.", "At a charge of 0 the defect can capture a hole from the valence-band top, which frees 2.43 eV. The atoms then move, by 1.2 amu^½ Å in mass-weighted distance, and give 0.72 eV to phonons, so the emission peaks at 1.71 eV. Of that relaxation, 0.34 eV is the correction for the cell's size, mostly for the ions' polarisation beyond it. The motion and its forces are only those within the cell. By the forces that set off that motion, the phonons' mean energy is 77 meV, and so the Huang–Rhys factor is 9.3. That makes the band 0.56 eV wide at half its height in the cold, and 0.59 eV at 300 K. The two states' parabolas cross 1.0 eV up, which is the classical barrier to capture without light. Any error in HSE06's gap passes into these energies. Stiff modes rule the phonons' mean energy, so the Huang–Rhys factor is a lower bound. This isn't the light of a transition within Ir's own d or f shells, which wasn't calculated. The hole is taken from its band's edge, though by this method it first traps itself in this crystal, by 0.68 eV, which would lower the zero-phonon line by as much. In our tests of an earlier version of this method in GaN, emission peaks were 0.15 to 0.9 eV too low, or 4 to 26% of its gap.", "Where Ir has a partly filled d or f shell, its levels are less sure, since r²SCAN misplaces such a shell. That near the valence-band top, and at so high a charge, (+3/+2) may not lie in the gap at all, given the error of the correction for the cell's size.", "O₂ is taken as no richer than at 1000 K and 1 bar, and all else is at 0 K. With the Fermi level less than 1.66 eV above the valence-band top its energy is below zero, so it would form until it had pushed the Fermi level back.", "At a charge of +4, where it isn't stable, the last carriers may be the band's own, which only so small a cell holds near the defect. The size correction reaches 2.9 eV in the first supercell, so the energy at a charge of +4 and +3 is less sure. The level (+3/+2) lies inside r²SCAN's own valence band, and would leave the gap if it moved with that edge to HSE06's. By this method, the last hole at a charge of +3 is bound hardly more deeply, if at all, than one that traps itself in the perfect crystal, which gains 0.68 eV with its self-interaction avoided. So it may belong or pass to the host, and that charge may not be stable. HSE06 often makes so wide a gap too narrow, by a few tenths of an eV or, in the widest, by over 2 eV, so levels may lie further from one edge or both than is given, and one just inside the true gap may be missed. The edges' error also passes into the formation energies of charged states, and of those with a shallow or localised carrier.", "The chemical potentials rest on energies at 0 K in r²SCAN, by our DFT code, of the elements, the host and any competing phases, each relaxed within its symmetry and searched for lower magnetic states in small cells. Those phases were picked from lists of known and predicted crystals by earlier calculations and learned potentials' estimates, so one may have been missed. Unmeasured cells that seem to be only the host with a little of the guest weren't counted."], "on HSE06": ["Our DFT code then relaxed the perfect cell and seven of the defect's structures in HSE06, on the same lattice. The perfect cell's atoms moved by up to 0.02 Å, which gained 0.03 eV, and the defect's structures were given the same moves beforehand. The valence-band top and the gap of 4.21 eV are HSE06's by our DFT code for the crystal's own cell, whose atoms were relaxed likewise, but on a k-mesh and with its symmetry kept. That widened the gap by 0.01 eV.", "At each structure's end our DFT code searched for a lower electronic state, with the net spin free. The atoms were held in that search, so it can miss a state that is lower only once they have moved. For the states that count it found none more than 0.03 eV lower.", "At a charge of +3 the defect was also relaxed from the structure and spin that it has in DD-RSH-CAM, which gave no clearly lower state that it holds tightly.", "With r²SCAN, VASP also relaxed the states that are stable or nearly so in a larger supercell, of 160 atoms whose images lie 12.2 Å apart, and corrected them likewise. That changed their energies by −0.11 eV at +3, −0.03 eV at +2, −0.02 eV at +1 and −0.03 eV at 0. HSE06 wasn't run in that cell, and its energies at those charges are given the same changes. Any other charge takes the change of the nearest one that was repeated.", "As the Fermi level rises through the gap, the defect's charge goes from +2 to +1, then 0. (+2/+1) lies 1.05 eV above the valence-band top and 3.15 eV below the conduction-band bottom. (+1/0) lies 2.30 eV above the valence-band top and 1.90 eV below the conduction-band bottom. No negative state was found to be stable in the gap.", "Counting from the valence-band top, the study from r²SCAN's energies, in HSE06's gap of 4.20 eV on r²SCAN's structure, has (+3/+2) at 0.19 eV; (+2/+1) at 1.26 eV; (+1/0) at 2.43 eV.", "At a charge of 0, it has 6 O at 2.03 to 2.07 Å, where Ga had 6 O at 1.94 to 2.08 Å. At a charge of +1, with one unpaired electron and 71% of the atoms' spin on one Ir, it has 6 O at 1.96 to 2.05 Å, where Ga had 6 O at 1.94 to 2.08 Å. At a charge of +2, with two unpaired electrons and 60% of the atoms' spin on one Ir, it has 6 O at 1.91 to 2.02 Å, where Ga had 6 O at 1.94 to 2.08 Å.", "The defect's own relaxation in HSE06 gained 0.45 eV at +4, 0.11 eV at +3, 0.09 eV at +2, 0.07 eV at +1 and 0.03 eV at 0.", "At a charge of 0 the defect can capture a hole from the valence-band top, which frees 2.30 eV. The atoms then move, by 1.1 amu^½ Å in mass-weighted distance, and give 0.73 eV to phonons, so the emission peaks at 1.57 eV. Of that relaxation, 0.35 eV is the correction for the cell's size, mostly for the ions' polarisation beyond it. The motion and its forces are only those within the cell. By the forces that set off that motion, the phonons' mean energy is 79 meV, and so the Huang–Rhys factor is 9.3. That makes the band 0.57 eV wide at half its height in the cold, and 0.59 eV at 300 K. The two states' parabolas cross 0.85 eV up, which is the classical barrier to capture without light. Any error in HSE06's gap passes into these energies. Stiff modes rule the phonons' mean energy, so the Huang–Rhys factor is a lower bound. This isn't the light of a transition within Ir's own d or f shells, which wasn't calculated. This hybrid's light, as it's calculated here, wasn't checked against measurement.", "Where Ir has a partly filled d or f shell, its levels are less sure, since its starting structures and spins come from semilocal functionals, and a hybrid too can misplace such a shell.", "HSE06 often makes so wide a gap too narrow, by a few tenths of an eV or, in the widest, by over 2 eV, so levels may lie further from one edge or both than is given, and one just inside the true gap may be missed."], "on DD-RSH-CAM": ["Our DFT code then relaxed the perfect cell and six of the defect's structures in DD-RSH-CAM, on the same lattice. The perfect cell's atoms moved by up to 0.06 Å, which gained 0.18 eV, and the defect's structures were given the same moves beforehand. The valence-band top and the gap of 5.72 eV are DD-RSH-CAM's by our DFT code for the crystal's own cell, whose atoms were relaxed likewise, but on a k-mesh and with its symmetry kept. That widened the gap by 0.04 eV. DD-RSH-CAM's share of exact exchange falls from 100% at short range to 26% at long range, which is the inverse of the crystal's electronic permittivity, and is half way between at 0.3 Å.", "At a charge of +3 the last holes include some on the host's atoms, up to 6.4 Å from the guest. Their level of 1.44 eV is hardly deeper, if at all, than that of a hole in the perfect crystal, which we estimate at 1.39 eV. So that charge isn't counted. Whether a charge more positive than +2 is stable isn't known.", "At each structure's end our DFT code searched for a lower electronic state, with the net spin free. The atoms were held in that search, so it can miss a state that is lower only once they have moved. At a charge of +4 the state that counts is that search's, with opposed moments and no net spin, and lies 0.99 eV below the state with no net spin from which the search began, which is part of its gain on relaxing.", "With r²SCAN, VASP also relaxed the states that are stable or nearly so in a larger supercell, of 160 atoms whose images lie 12.2 Å apart, and corrected them likewise. That changed their energies by −0.11 eV at +3, −0.03 eV at +2, −0.02 eV at +1 and −0.03 eV at 0. DD-RSH-CAM wasn't run in that cell, and its energies at those charges are given the same changes. Any other charge takes the change of the nearest one that was repeated.", "As the Fermi level rises through the gap, the defect's charge seems to go from +3 to +2, then +1, then 0. (+3/+2) isn't settled, and came out 1.44 eV above the valence-band top and 4.29 eV below the conduction-band bottom. (+2/+1) lies 1.82 eV above the valence-band top and 3.91 eV below the conduction-band bottom. (+1/0) lies 3.15 eV above the valence-band top and 2.57 eV below the conduction-band bottom. No negative state was found to be stable in the gap.", "Counting from the valence-band top, the study from r²SCAN's energies, in HSE06's gap of 4.2 eV, has (+3/+2) at 0.19 eV; (+2/+1) at 1.26 eV; (+1/0) at 2.43 eV. That puts (+3/+2) 4.00 eV, (+2/+1) 2.93 eV and (+1/0) 1.76 eV below HSE06's conduction-band bottom.", "At a charge of 0, it has 6 O at 2.03 to 2.07 Å, where Ga had 6 O at 1.93 to 2.08 Å. At a charge of +1, with one unpaired electron and 77% of the atoms' spin on one Ir, it has 6 O at 1.94 to 2.03 Å, where Ga had 6 O at 1.93 to 2.08 Å. At a charge of +2, with two unpaired electrons and 65% of the atoms' spin on one Ir, it has 6 O at 1.90 to 2.01 Å, where Ga had 6 O at 1.93 to 2.08 Å. At a charge of +3, with one unpaired electron and 74% of the atoms' spin on one Ir and one O, it has 6 O at 1.90 to 2.01 Å, where Ga had 6 O at 1.93 to 2.08 Å.", "The defect's own relaxation in DD-RSH-CAM gained 1.84 eV at +4, 1.18 eV at +3, 0.15 eV at +2, 0.09 eV at +1 and 0.04 eV at 0.", "At a charge of 0 the defect can capture a hole from the valence-band top, which frees 3.15 eV. The atoms then move, by 1.1 amu^½ Å in mass-weighted distance, and give 0.79 eV to phonons, so the emission peaks at 2.36 eV. Of that relaxation, 0.36 eV is the correction for the cell's size, mostly for the ions' polarisation beyond it. The motion and its forces are only those within the cell. By the forces that set off that motion, the phonons' mean energy is 81 meV, and so the Huang–Rhys factor is 9.7. That makes the band 0.60 eV wide at half its height in the cold, and 0.62 eV at 300 K. The two states' parabolas cross 1.8 eV up, which is the classical barrier to capture without light. Any error in DD-RSH-CAM's gap passes into these energies. Stiff modes rule the phonons' mean energy, so the Huang–Rhys factor is a lower bound. This isn't the light of a transition within Ir's own d or f shells, which wasn't calculated. This hybrid's light, as it's calculated here, wasn't checked against measurement.", "Where Ir has a partly filled d or f shell, its levels are less sure, since its starting structures and spins come from semilocal functionals, and a hybrid too can misplace such a shell.", "In our tests on oxides of Zn, Cd or main-group metals, DD-RSH-CAM's gap was usually wider than the measured one, in nine of them by 0.7 eV on average. So this gap may be too wide, and levels may lie nearer one edge or both than is given.", "The search can miss holes that are trapped on separate anions, and the hybrid was given a further start for them only where its notes say so, on one choice of atoms. So a state with several holes may lie lower than any here, by some tenths of an eV or more, which would move or add levels on the valence band's side."]}, "run_times": ["HSE06 single point, with a search for lower states, in our DFT code (80 atoms): 228 s on 8 vCPUs (AMD EPYC).", "HSE06 relaxation, with a search for lower states, in our DFT code, 2 runs (80 atoms): 163 to 1,206 s each on 8 vCPUs (AMD EPYC, Intel Xeon).", "HSE06 band edges of the host in our DFT code (10 atoms): 18 s on 16 vCPUs (AMD EPYC).", "HSE06 relaxation of the host's own cell in our DFT code (10 atoms): 97 s on 8 vCPUs (Intel Xeon).", "HSE06 band edges of the host in our DFT code (10 atoms): 29 s on 8 vCPUs (AMD EPYC).", "HSE06 relaxation, with a search for lower states, in our DFT code, 4 runs (80 atoms): 29 to 62 s each on one H200.", "HSE06 relaxation, with a search for lower states, in our DFT code, 2 runs (80 atoms): 23 to 57 s each on one H100.", "DD-RSH-CAM single point, with a search for lower states, in our DFT code (80 atoms): 378 s on 8 vCPUs (AMD EPYC).", "DD-RSH-CAM relaxation, with a search for lower states, in our DFT code, 2 runs (80 atoms): 300 to 2,676 s each on 8 vCPUs (AMD EPYC, Intel Xeon).", "DD-RSH-CAM band edges of the host in our DFT code (10 atoms): 24 s on 16 vCPUs (AMD EPYC).", "DD-RSH-CAM relaxation of the host's own cell in our DFT code (10 atoms): 240 s on 8 vCPUs (Intel Xeon).", "DD-RSH-CAM band edges of the host in our DFT code (10 atoms): 210 s on 8 vCPUs (Intel Xeon).", "DD-RSH-CAM relaxation, with a search for lower states, in our DFT code, 5 runs (80 atoms): 18 to 121 s each on one H200.", "DD-RSH-CAM relaxation, with a search for lower states, in our DFT code (80 atoms): 62 s on one H100.", "HSE06 single point, with a search for lower states, in our DFT code (80 atoms): 29 s on one H200.", "DD-RSH-CAM single point, with a search for lower states, in our DFT code (80 atoms): 51 s on one H200.", "HSE06 single point of a reference in our DFT code, 2 runs (1 to 4 atoms): 20 to 37 s each on 8 vCPUs (AMD EPYC).", "r²SCAN single point, with a search for lower states, in our DFT code, 5 runs (80 atoms): 41 to 96 s each on 8 vCPUs (AMD EPYC).", "r²SCAN single point of a reference in our DFT code, 2 runs (1 to 4 atoms): 5 s each on 8 vCPUs (AMD EPYC).", "G₀W₀ of the host in our DFT code (10 atoms): 20 s on 16 vCPUs (AMD EPYC).", "G₀W₀ of a doped supercell in our DFT code (80 atoms): 42 s on 16 vCPUs (AMD EPYC)."]}